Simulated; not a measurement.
{"formula": "MnInZrF7", "space_group": "Cmcm", "property": "relaxed structure and formation energy", "method": {"name": "r²SCAN+U (U = 1.7 eV on Mn)", "program": "dft", "known_error": "On oxides and halides with a U in our tests, it missed measured formation enthalpies by 0.03 eV per atom and volumes by 1% on average. Its competing phases and elements may have used any of our builds. Put on one zero, their energies agreed within 0.13 meV per atom in nine of ten, but about one magnetic run in fifty ended in another state."}, "notes": ["A learned potential took the relaxation's first steps, and DFT finished it. No distortion of lower symmetry was looked for, except any that an order of spins or orbitals brings, so the crystal may be unstable against one.", "The hull is built from a list of measured and predicted phases of these elements, in the same method. Most of those were relaxed by a learned potential and then loosely by DFT, which in a few left the potential's cell as it was.", "The energies of the metals with a U, and of O₂, F₂ and Cl₂, each have a shift that is fitted to measured formation enthalpies.", "In our tests on fluorides of Cr and Co, the method favoured the metal's higher valence by about 0.2 eV per metal atom, which bears on the energy above the hull.", "A label such as F1 counts that element's sites, in the structure's order.", "Our list of phases has no other structure of this formula, so none was compared.", "Its gap is called direct or indirect in the zone of the magnetic cell, which is twice as large as the crystal's primitive cell and folds its bands.", "In our tests on five chlorides and bromides, the gap in r²SCAN with a U was up to 1.5 eV too narrow. We have tested no fluoride, whose gap may be several eV too narrow.", "r²SCAN+U can choose the wrong magnetic order, or give one to a crystal that really has none."], "caution": "Some of these results are doubtful; see the notes after them.", "structure": {"cell": {"a": 6.68, "b": 10.944, "c": 8.29}, "sites": [["Mn", "4c", 0, 0.3082, 0.25], ["In", "4a", 0, 0, 0], ["Zr", "4c", 0, 0.6904, 0.25], ["F", "4c", 0, 0.5042, 0.25], ["F", "8f", 0, 0.3003, 0.506], ["F", "8g", 0.1825, 0.848, 0.25], ["F", "8g", 0.1975, 0.141, 0.25]], "relaxed_in": "r²SCAN+U (U = 1.7 eV on Mn)", "before_relaxation": {"source": "a calculated one from the Open Quantum Materials Database", "space_group": "Cmcm", "cell": {"a": 6.569, "b": 10.656, "c": 8.154}, "sites": [["Mn", "4c", 0, 0.3067, 0.25], ["In", "4a", 0, 0, 0], ["Zr", "4c", 0, 0.6915, 0.25], ["F", "4c", 0, 0.5008, 0.25], ["F", "8f", 0, 0.2995, 0.5022], ["F", "8g", 0.184, 0.8542, 0.25], ["F", "8g", 0.1935, 0.1378, 0.25]]}}, "values": {"formation_energy_eV_per_atom": -3.291, "energy_above_hull_meV_per_atom": 12, "band_gap_eV": 4.34, "gap_is_direct": false, "least_direct_gap_eV": 4.4, "density_g_per_cm3": 4.32, "volume_Å3_per_atom": 15.15, "magnetic_order": "antiferromagnetic", "kind_of_order_is_decided_in_this_method": false, "net_moment_μB_per_formula_unit": 0.0, "dimensions_of_bonding": 3, "is_polar": false, "nearest_neighbours_Å": {"Zr–F": 2.03, "Mn–F": 2.12, "In–F": 2.9}, "neighbours": {"Mn": "7 F at 2.12 to 2.26 Å [MnF₇ pentagonal bipyramid]", "In": "10 F (4 at 2.90, 4 at 2.92 and 2 at 3.29 Å) [8 more F at 3.93 to 3.99 Å]", "Zr": "7 F at 2.03 to 2.11 Å [ZrF₇ pentagonal bipyramid]", "F1": "1 Zr at 2.04 Å and 1 Mn at 2.14 Å (Zr–F–Mn 180°)", "F2": "1 Zr at 2.03 Å, 1 Mn at 2.12 Å (Zr–F–Mn 175°) and 1 In at 3.29 Å", "F3 and F4": "1 Zr at 2.09 to 2.11 Å, 1 Mn at 2.17 to 2.26 Å (Zr–F–Mn 111 to 114°) and 2 In at 2.90 to 2.92 Å"}, "shortest_distances_of_other_pairs_Å": {"Mn–Zr": 3.58, "Mn–In": 3.96, "In–Zr": 3.97}, "lowest_mixture_of_other_formulas": [{"formula": "MnZrF6", "space_group": "C2/m", "share_of_atoms": 0.8, "formation_energy_eV_per_atom": -3.658, "structure_is_from": "our own calculations"}, {"formula": "InF2", "space_group": "C2/c", "share_of_atoms": 0.15, "formation_energy_eV_per_atom": -2.512, "structure_is_from": "Alexandria"}, {"formula": "In", "share_of_atoms": 0.05}], "energy_above_that_mixture_meV_per_atom": 12}, "notes_on_the_results": {"notes": ["The lowest orders that were compared lie within 1 meV per magnetic atom of each other, so in this method the crystal would order only below about 10 K, if at all, unless other pairs of spins couple more strongly.", "Through its 7 F, Mn shares faces with 2 In, edges with 2 Zr, and corners with 4 In and 3 Zr. Through its 10 F, In shares faces with 2 Mn, 2 In and 2 Zr, and corners with 4 Mn and 4 Zr. Through its 7 F, Zr shares faces with 2 In, edges with 2 Mn, and corners with 3 Mn and 4 In.", "The formation energy is relative to Mn's fitted energy, tetragonal In, ω-Zr (not its usual form) and F₂'s fitted energy.", "The magnetic order is undecided, since the lowest states are too close to rank with confidence.", "Occupations of the d shells' natural orbitals, out of 1 for each spin, with U = 1.7 eV on Mn: Mn, majority 1.00 × 3, 0.99 × 2 and minority 0.06, 0.05, 0.04, 0.02 × 2."]}, "run_times": {"relaxation_and_ground_state": ["The learned potential PET-OMat, first guess at the structure, which DFT may not use (20 atoms): 10 s on 4 vCPUs (AMD EPYC).", "r²SCAN+U single point, 9 runs (spin-polarised): from 13 s (20 atoms, 32 k-points, light settings) to 41 s (40 atoms, 12 k-points, light settings) on 4 vCPUs (AMD EPYC), summing to 3.0 min.", "r²SCAN+U single point, 5 runs (40 atoms, spin-polarised, light settings): from 12 s (18 k-points) to 15 s (16 k-points) on 16 vCPUs (AMD EPYC), summing to 64 s.", "r²SCAN+U relaxation, 4 runs (spin-polarised): from 14 s (20 atoms, 36 k-points, 7 steps) to 46 s (40 atoms, 72 k-points, 2 steps) on 16 vCPUs (AMD EPYC), summing to 97 s.", "r²SCAN+U single point with band energies, 2 runs (40 atoms, 72 k-points, spin-polarised): 62 s (bands at 52 k-points) and 1.7 min (bands at 95 k-points) on 16 vCPUs (AMD EPYC).", "Together these used 99 vCPU-minutes."]}}